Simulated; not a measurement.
{"formula": "Sr6N3H2Br", "space_group": "P-3m1", "property": "electric field gradients and quadrupole couplings", "method": {"name": "r²SCAN", "program": "dft", "known_error": "In our tests on 74 crystals, 83 quadrupole couplings of various elements lay typically 10% from the measured ones, and within 25% four times in five, though small ones can be far off."}, "notes": ["The gradients are for atoms at rest. Vzz is the tensor's principal value of largest size. A coupling is the size of eQVzz/h, for the isotope's tabulated quadrupole moment Q (Stone, IAEA, INDC(NDS)-0833, 2021). A site's number counts its element's sites in the structure's order.", "Our tests had no ²H, and no ¹⁴N in a molecule. Where water or a CH₃, NH₃ or NH₄ group turns, a measured coupling is an average, and can be far smaller.", "The remaining notes are on the crystal's structure and ground state.", "The gap in r²SCAN is typically 20 to 30% too narrow, by our tests."], "values": {"sites": {"Sr1": {"Vzz_1e21_V_per_m2": 5.01, "asymmetry": 0.0, "isotope": "87Sr", "quadrupole_coupling_size_MHz": 36.9, "highest_NQR_line_MHz": 6.15}, "Sr2": {"Vzz_1e21_V_per_m2": 5.06, "asymmetry": 0.0, "isotope": "87Sr", "quadrupole_coupling_size_MHz": 37.3, "highest_NQR_line_MHz": 6.22}, "Sr3": {"Vzz_1e21_V_per_m2": 2.28, "asymmetry": 0.0, "isotope": "87Sr", "quadrupole_coupling_size_MHz": 16.8, "highest_NQR_line_MHz": 2.8}, "N1": {"Vzz_1e21_V_per_m2": 1.3, "asymmetry": 0.0, "isotope": "14N", "quadrupole_coupling_size_MHz": 0.643, "highest_NQR_line_MHz": 0.482}, "N2": {"Vzz_1e21_V_per_m2": 1.25, "asymmetry": 0.0, "isotope": "14N", "quadrupole_coupling_size_MHz": 0.615, "highest_NQR_line_MHz": 0.462}, "H": {"Vzz_1e21_V_per_m2": 0.02, "asymmetry": 0.0, "isotope": "2H", "quadrupole_coupling_size_MHz": 0.0014, "highest_NQR_line_MHz": 0.001}, "Br": {"Vzz_1e21_V_per_m2": 8.5, "asymmetry": 0.0, "Vzz_axis": "along c", "isotope": "79Br", "quadrupole_coupling_size_MHz": 63.5, "highest_NQR_line_MHz": 31.7}}}, "structure": {"cell": {"a": 3.852, "c": 19.945}, "sites": [["Sr", "2c", 0, 0, 0.2465], ["Sr", "2d", "1/3", "2/3", 0.0676], ["Sr", "2d", "1/3", "2/3", 0.6183], ["N", "1a", 0, 0, 0], ["N", "2d", "1/3", "2/3", 0.3142], ["H", "2d", "1/3", "2/3", 0.8429], ["Br", "1b", 0, 0, 0.5]], "relaxed_in": "r²SCAN", "starting_structure": "a calculated one, made by putting other elements into a structure from the Materials Project or the Crystallography Open Database and relaxing it with the learned potential PET-OMat"}, "ground_state": {"method": "r²SCAN", "program": "dft", "energy_above_hull_meV_per_atom": 4, "magnetic_order": "none"}, "notes_on_the_results": {"notes": ["By Löwdin's projections, Br's p orbital along the axis of Vzz holds 1.75 electrons, and the two across it 1.81 each on average. These counts move charge from anions to cations, so they compare only between sites with like neighbours, and to about 0.03 electron. In our tests an imbalance of under 0.2 electron followed the gradient poorly."]}, "run_times": {"this_property": ["r²SCAN single point with electric field gradients (12 atoms, 200 k-points): 14 s on 4 vCPUs (Intel Xeon).", "r²SCAN single point (12 atoms, 200 k-points): 16 s on 4 vCPUs (Intel Xeon).", "Together these used 2.0 vCPU-minutes."]}}